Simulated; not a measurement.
{"material": "amorphous B₃₇Si₃₇Al₂₆ oxide", "family": "silicate glasses and oxynitrides", "design": {"base": "Al", "second": "B", "second_percent": 37, "third": "Si", "third_percent": 37, "fourth": null, "fourth_percent": 0, "nitrogen": 0}, "nominal_atomic_percent": {"Al": 9.68, "B": 13.78, "O": 62.76, "Si": 13.78}, "method": "The learned potential PET-MAD-S 1.6 cooled 6 melts of about 102 atoms (starting temperature 4100 to 4400 K) at 110 to 120 K/ps, with its pressure corrected to DFT's, to 45% of their starting temperature, and then to 300 K in a few ps. r²SCAN+rVV10 then relaxed each glass's atoms and volume at 0 K. Springs kept the hot anions from pairing. So fast a quench leaves more disorder than a real glass has, and the composition may really crystallise or unmix. VASP then calculated the cells in r²SCAN+rVV10 at one k-point, without spin. A learned potential proposes how the ions follow a strain or a field, and directions in which it slides are pinned. That can leave one cell's modulus a fifth too high. The moduli are Voigt's averages, an upper bound. Neighbours are counted within 1.32 times the cation's usual distance to its three nearest anions, and their means are over the cations. The mean bond length averages each kind of bond's median. The formation energy is from the elements' crystals and molecules, with no correction. The electrons' responses are plain r²SCAN's. The spectrum is of independent electrons on a finer mesh, with the empty bands raised by HSE06's shift. Tauc's line is fitted where α is 30,000 to 200,000 per cm, and no gap is given where it ends well below the cells' lowest transitions. The index is at 633 nm, from ε∞ in a finite field, with that spectrum's dispersion.", "check_against_measurements": {"summary": "Against measurements on dense films and bulk glasses of oxides and oxynitrides, this method's mean error, and its root-mean-square error in a change, were: density 1% low and 5% (45 cases); Young's modulus 18% low and 21% (29 cases); index 1% high and 3% (34 cases); dielectric constant κ 3% low and 37% (76 cases); Tauc gap 13% low and 23% (31 cases, and 1 with no value). Over amorphous materials of all sorts, they were 1% high and 2% for 50 bond lengths, and 1% high and 13% for 53 coordination numbers. No formation energy or thermal conductivity was compared.", "properties": {"density": {"bar": "met", "least_change_taken_as_resolved": "12%"}, "Young's modulus": {"bar": "missed, with an error in a change of 21% (23% among films), against a bar of 11% and 64% for predicting no change", "least_change_taken_as_resolved": "26%"}, "refractive index": {"bar": "missed, with an error in a change of 4.1% among films, against a bar of 3.5% and 19% for predicting no change", "least_change_taken_as_resolved": "7%"}, "dielectric constant κ": {"bar": "missed, with an error in a change of 37% (45% among films), against a bar of 15% and 90% for predicting no change", "least_change_taken_as_resolved": "57%"}, "Tauc gap": {"bar": "missed, with an error in a change of 23%, against a bar of 9% and 39% for predicting no change", "least_change_taken_as_resolved": "26%"}, "mean bond length": {"bar": "missed, with an error in a change of 2.7% among films, against a bar of 2% and 22% for predicting no change", "least_change_taken_as_resolved": "4%"}, "mean coordination number": {"bar": "missed, with an error in a change of 13% (15% among films), against a bar of 10% and 69% for predicting no change", "least_change_taken_as_resolved": "17%"}}}, "density_g_per_cm3": {"mean": 2.19, "standard_error": 0.035, "cells": 6}, "youngs_modulus_gpa": {"mean": 53.008, "standard_error": 3.881, "cells": 6}, "refractive_index": {"mean": 1.482, "standard_error": 0.007, "cells": 4}, "static_dielectric_constant": {"mean": 4.169, "standard_error": 0.056, "cells": 4}, "tauc_gap_ev": {"mean": 7.221, "standard_error": 0.044, "cells": 4}, "mean_coordination": {"mean": 3.675, "standard_error": 0.019, "cells": 6}, "mean_bond_length_angstrom": {"mean": 1.586, "standard_error": 0.003, "cells": 6}, "formation_energy_ev_per_atom": {"mean": -2.842, "standard_error": 0.004, "cells": 6}, "neighbours": {"Al": {"O": {"number": 4.167, "median_distance_angstrom": 1.764}}, "B": {"O": {"number": 3.0, "median_distance_angstrom": 1.367}}, "O": {"Al": {"number": 0.651, "median_distance_angstrom": 1.764}, "B": {"number": 0.656, "median_distance_angstrom": 1.367}, "Si": {"number": 0.875, "median_distance_angstrom": 1.618}}, "Si": {"O": {"number": 4.0, "median_distance_angstrom": 1.618}}}, "spectrum": {"note": "Near and below the gap it includes the defect states that so fast a quench leaves.", "photon_energy_ev": [6.2, 6.7, 7.2, 7.7, 8.2, 8.7, 9.2, 9.7, 10.2], "epsilon_2": [0.003, 0.011, 0.047, 0.078, 0.187, 0.35, 0.619, 1.045, 1.551]}, "notes_on_the_results": {"remarks": ["HSE06's highest filled and lowest empty levels at Γ, which may be a defect's, lie 6.00, 6.13, 5.56, 6.51 eV apart in the cells. It puts the six levels on each side of the gap 1.15 eV further apart, on average, than r²SCAN does.", "Tauc's line is fitted to the cells' mean r²SCAN spectrum of independent electrons, raised by that much, where α is 30,000 to 200,000 cm⁻¹. α first reaches 10,000 cm⁻¹ at 7.20 eV and 100,000 cm⁻¹ at 8.85 eV.", "The cells' own indices are 1.493, 1.460, 1.482, 1.491, and those cells' mean density is 2.152 g/cm³."]}, "run_times": ["melt and quench on the learned potential PET-MAD-S 1.6 (with VASP's single points, to correct its pressure), 3 runs (102 atoms): 4,499 to 5,920 s each on 4 vCPUs (AMD EPYC).", "r²SCAN+rVV10 relaxation in VASP, 6 runs (102 atoms): 246 to 776 s each on 16 vCPUs (AMD EPYC, Intel Xeon).", "r²SCAN response to a field in VASP, 4 runs (102 atoms): 860 to 1,469 s each on 16 vCPUs (AMD EPYC, Intel Xeon).", "r²SCAN response to a field in VASP (again, by damped steps, as the Born charges had missed their sum rule), 4 runs (102 atoms): 928 to 3,683 s each on 16 vCPUs (AMD EPYC, Intel Xeon).", "r²SCAN+rVV10 force constants in VASP, 4 runs (102 atoms): 426 to 794 s each on 16 vCPUs (AMD EPYC, Intel Xeon).", "r²SCAN+rVV10 elastic constants in VASP, 6 runs (102 atoms): 707 to 1,295 s each on 16 vCPUs (AMD EPYC, Intel Xeon).", "HSE06 levels in VASP, 4 runs (102 atoms): 101 to 145 s each on 16 vCPUs (AMD EPYC).", "r²SCAN optical spectrum in VASP, 4 runs (102 atoms): 341 to 647 s each on 16 vCPUs (AMD EPYC, Intel Xeon).", "melt and quench on the learned potential PET-MAD-S 1.6, 3 runs (102 atoms): 2,916 to 6,265 s each on 4 vCPUs (AMD EPYC, Intel Xeon)."]}